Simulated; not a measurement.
{"film": "amorphous La₂Hf₂O₇", "guest": "Sr", "charge": "+2", "method": "Plane-wave PAW DFT in our DFT code, at Γ, in fixed periodic cells with one added atom of the guest. Many starts were proposed by a learned potential, and r²SCAN found every structure here, with a cutoff of 330 eV, coarse grids and a held total spin. Energies are single points at those structures, with a free spin and the program's search for lower electronic states, in r²SCAN, r²SCAN+rVV10 and PBEsol at 570 eV, and in HSE06 and DD-PBE0 at 510 eV. (The cutoffs are smooth, and the program's warnings quote their upper ends, 10% higher.) Another method may prefer another site, spin or path than r²SCAN's. DD-PBE0 is PBE0 with 1/ε∞ of exact exchange, here 0.24. A full shell with a wide gap was tested for a magnetic state only in r²SCAN. There is no spin–orbit coupling, and no thermal or zero-point term. A cell's highest filled and lowest empty Kohn–Sham levels are given where they lie at the guest, shifted for its images, which can put them outside the gap.", "cells": "The film is modelled by 6 periodic cells, with no surface, which were chosen from 8 for a low energy and a wide gap. First the learned potential PET-MAD-S 1.6 quenched them from the melt at a median rate of about 80 K/ps, with springs to keep hot anions from pairing. r²SCAN, in an earlier build of our DFT code, then aged each by keeping whichever of over 100 local disturbances lowered it, and r²SCAN+rVV10 relaxed it to zero stress. This record uses 2 of them.", "check_against_measurements": "This film and charge haven't been checked. In the method's main check, which it missed, singly charged ions' barriers in SiO₂ and As₂Se₃ were about a quarter too low. Six looser comparisons were from 56% too low to 31% too high, and four disputed or doubtful measurements were missed by factors of 2 to 9.", "known_errors": "Cells' barriers scatter by a median 21% of their mean. A missed chain leaves a barrier too high, and a missed site too low. Searched twice as hard from another seed, 11 barriers under 2.8 eV moved by a mean of 7% (37% at worst). Higher ones are usually too high: 11 moved by a mean of 12% (39% at worst), mostly downwards. The RPA, at r²SCAN's structures, differed from 113 full shells' barriers by a mean of 4%, and VASP's r²SCAN from 14 barriers by 1%. In cells four times as large, 9 barriers at charge +1 moved by a mean of 1.4%, and 3 other saddles weren't found again. Real films have rarer and deeper traps, and other defects, than a few small cells do.", "film_alone": {"atoms_in_a_cell": {"Hf": 20, "La": 20, "O": 70}, "density_g_per_cm3": 7.73, "r²SCAN_permittivity_at_Γ_as_a_median_of_three_cells": {"static": 21.91, "optical": 4.13}, "gap_at_Γ_eV": {"r²SCAN": 4.1, "r²SCAN+rVV10": 4.03, "PBEsol": 3.6, "HSE06": 5.19, "DD-PBE0": 5.84}}, "definitions": "A cell's barrier is the highest top on the lowest chain of hops found that takes the guest from its lowest site to a site at least 10 Å away, and counts from the lowest site. The search, in r²SCAN, pulled the guest from the low sites in many directions, ran elastic bands between some of them, converged the saddles that mattered, and relaxed to both sides of each. The other methods were run only at the first site and r²SCAN's one or two highest tops, so they can miss their own highest. It's that atom's own barrier, with no field and no other defect. The charge is the whole cell's, and the barrier has no correction for its images. The film's strain energy is that of its atoms as they stand, with the guest taken away, over the untouched film. Its lasting change compares the last site with the first, each emptied and relaxed. Two of the film's atoms count as bonded up to 0.33 Å over their covalent radii's sum, unless both are Si, Ge, B or P and they share two or more N, O or C neighbours. A bond is listed as broken or made only if their distance also changes by over 0.5 Å, and a metal's contacts with metals, Si or Ge aren't listed.", "this_charge's_mean_energy_over_the_stablest_at_mid-gap_eV": {"r²SCAN": 0.0, "HSE06": 0.0}, "mean_barrier_eV": {"r²SCAN": 3.59, "r²SCAN+rVV10": 3.59, "PBEsol": 3.24, "HSE06": 3.64, "DD-PBE0": 3.65}, "methods_spread_percent_of_r²SCAN's": 11, "methods_agree_on_the_cells'_order": true, "rates": {"about": "log₁₀ of the rate a second of such a move, from each method's mean barrier, with an assumed prefactor of 10¹³ a second, no field, and the film and the charge unchanged. An error of 0.2 eV is 1.5 powers of ten at 400 °C.", "100 °C": {"r²SCAN": -35.5, "r²SCAN+rVV10": -35.5, "PBEsol": -30.8, "HSE06": -36.2, "DD-PBE0": -36.3, "r²SCAN's_slowest_and_fastest_cells": [-51.4, -19.6]}, "400 °C": {"r²SCAN": -13.9, "r²SCAN+rVV10": -13.9, "PBEsol": -11.3, "HSE06": -14.3, "DD-PBE0": -14.3, "r²SCAN's_slowest_and_fastest_cells": [-22.7, -5.1]}}, "by_cell": {"cell 1": {"search": "17 paths that a learned potential proposed, 237 pulls and 14 bands met 118 sites and 50 converged saddles, in 12,612 force calls, of which the last 3,635 gained little or nothing.", "barrier_eV": {"r²SCAN": 2.41, "r²SCAN+rVV10": 2.4, "PBEsol": 2.09, "HSE06": 2.42, "DD-PBE0": 2.42}, "r²SCAN": {"lowest_site": {"film's_bonds_changed": {"broken": {"Hf–O": 1, "La–O": 8}, "made": {"Hf–O": 1, "La–O": 5}}, "neighbours_Å": "O 2.40, O 2.45, O 2.50, O 2.52, O 2.58, O 2.58, La 3.39", "guest's_Bader_charge_e": 1.56, "cell's_moment_μB": 0, "film's_strain_energy_eV": 2.4, "atoms_within_3.6_Å_of_the_guest_xyz": "O 0.46 2.12 -1.02; O -1.87 0.28 -1.56; O 1.09 0.73 2.12; O -1.78 1.51 0.97; O -1.91 -1.57 0.74; O 2.55 0.24 -0.33; Hf -3.06 -0.02 -0.04; Hf 2.83 -0.16 1.69; La 0.62 3.02 1.37; La 0.60 -3.11 -1.19; Hf 2.42 1.99 -1.50"}, "highest_top": {"distance_from_the_lowest_site_Å": 4.3, "film's_bonds_changed_since_then": {"broken": {"Hf–O": 1, "La–O": 6}, "made": {"Hf–O": 1, "La–O": 13}}, "neighbours_Å": "O 2.18, O 2.29, O 2.38, O 2.49, O 3.13", "guest's_Bader_charge_e": 1.52, "cell's_moment_μB": 0, "film's_strain_energy_eV": 3.92, "atoms_within_3.6_Å_of_the_guest_xyz": "O -1.68 1.20 -0.71; O 1.36 -0.89 1.62; O 0.10 -1.16 -2.07; O 1.46 1.89 0.69; O -2.76 -0.79 1.24; La 1.79 -2.44 -0.99; Hf 2.91 0.42 1.43; La -0.59 -1.63 2.81; O -1.00 -3.09 0.99; La -0.28 3.41 -0.30; La -2.12 -0.49 -2.68; Hf -3.32 1.06 0.38"}, "hops": [{"top_eV": 1.35, "neighbours_at_the_top_Å": "O 2.29, O 2.41, O 2.57, O 2.65, O 2.75, La 3.59", "next_site_eV": 1.16, "neighbours_there_Å": "O 2.31, O 2.51, O 2.52, O 2.54, O 2.71, O 2.80, La 3.17", "guest_moves_Å": 2.5, "film's_largest_move_Å": 0.7}, {"top_eV": 1.67, "neighbours_at_the_top_Å": "O 2.31, O 2.38, O 2.45, O 2.52, O 2.57, La 3.17", "next_site_eV": 1.12, "neighbours_there_Å": "O 2.39, O 2.44, O 2.44, O 2.47, O 2.50, O 2.93", "guest_moves_Å": 1.4, "film's_largest_move_Å": 2.3, "lesser_sites_passed": 4}, {"top_eV": 1.77, "neighbours_at_the_top_Å": "O 2.26, O 2.30, O 2.48, O 2.52, La 3.01, O 3.19", "next_site_eV": 0.46, "neighbours_there_Å": "O 2.30, O 2.44, O 2.46, O 2.47, O 2.48", "guest_moves_Å": 2.9, "film's_largest_move_Å": 1.0}, {"top_eV": 2.41, "neighbours_at_the_top_Å": "O 2.18, O 2.29, O 2.38, O 2.49, O 3.13", "next_site_eV": 0.66, "neighbours_there_Å": "O 2.32, O 2.41, O 2.43, O 2.48, O 2.67", "guest_moves_Å": 4.7, "film's_largest_move_Å": 1.7, "lesser_sites_passed": 1}, {"top_eV": 1.85, "neighbours_at_the_top_Å": "O 2.31, O 2.37, O 2.40, O 2.45, La 3.79", "next_site_eV": 1.68, "neighbours_there_Å": "O 2.31, O 2.40, O 2.44, O 2.45, O 2.62, O 3.09", "guest_moves_Å": 1.1, "film's_largest_move_Å": 1.3, "lesser_sites_passed": 2}, {"top_eV": 1.87, "neighbours_at_the_top_Å": "O 2.37, O 2.40, O 2.48, O 2.48, O 2.87", "next_site_eV": 0.52, "neighbours_there_Å": "O 2.43, O 2.47, O 2.57, O 2.63, O 2.70, O 2.71", "guest_moves_Å": 2.2, "film's_largest_move_Å": 3.0, "lesser_sites_passed": 1}], "film's_bonds_changed_at_the_end": {"broken": {"La–O": 4}, "made": {"La–O": 4}}, "lasting_change_in_the_film_eV": 0.0}}, "cell 2": {"search": "12 paths that a learned potential proposed, 609 pulls and 28 bands met 278 sites and 86 converged saddles, in 37,336 force calls, of which the last 5,035 gained little or nothing. It had gone on from a lower site that was found after it first ended.", "barrier_eV": {"r²SCAN": 4.77, "r²SCAN+rVV10": 4.78, "PBEsol": 4.39, "HSE06": 4.87, "DD-PBE0": 4.88}, "r²SCAN": {"lowest_site": {"film's_bonds_changed": {"broken": {"Hf–O": 1, "La–O": 14}, "made": {"Hf–O": 2, "La–O": 11}}, "neighbours_Å": "O 2.39, O 2.40, O 2.45, O 2.46, O 3.14", "guest's_Bader_charge_e": 1.61, "cell's_moment_μB": 0, "film's_strain_energy_eV": 2.46, "atoms_within_3.6_Å_of_the_guest_xyz": "O -1.09 -2.02 -0.67; O 0.29 -0.66 2.28; O -0.93 2.23 -0.42; O 2.12 0.46 -1.17; O 2.44 1.22 1.56; O 2.72 -1.87 0.60; La 1.49 3.10 -0.33; O -0.07 2.17 2.72; Hf 3.56 0.11 0.19; O -1.85 0.78 -2.98"}, "highest_top": {"distance_from_the_lowest_site_Å": 8.4, "film's_bonds_changed_since_then": {"broken": {"Hf–O": 3, "La–O": 15}, "made": {"Hf–O": 1, "La–O": 18}}, "neighbours_Å": "O 2.27, O 2.33, O 2.38, O 2.49, O 2.61, O 2.69, O 2.91, O 2.96, La 2.99", "guest's_Bader_charge_e": 1.49, "cell's_moment_μB": 0, "film's_strain_energy_eV": 4.54, "atoms_within_3.6_Å_of_the_guest_xyz": "O -2.08 0.55 -0.71; O 1.38 0.09 1.87; O 0.31 2.27 -0.65; O 1.98 0.13 -1.51; O -1.15 -2.08 -1.09; O -1.23 1.01 2.17; O -0.25 -0.13 -2.90; O -1.74 -1.47 1.88; La 1.20 -2.16 -1.69; Hf -0.15 -0.67 3.01; Hf -2.92 0.02 1.13; Hf 0.92 1.64 -2.57; Hf -2.11 -0.76 -2.36; La 0.87 2.72 1.89; La 3.41 0.29 0.62"}, "hops": [{"top_eV": 3.2, "neighbours_at_the_top_Å": "O 2.38, O 2.42, O 2.46, O 2.74, O 2.75, O 2.93", "next_site_eV": 1.0, "neighbours_there_Å": "O 2.30, O 2.37, O 2.40, O 2.51, O 2.58, O 2.80, La 3.12, O 3.19", "guest_moves_Å": 2.3, "film's_largest_move_Å": 2.8, "lesser_sites_passed": 4}, {"top_eV": 4.12, "neighbours_at_the_top_Å": "O 2.25, O 2.25, O 2.26, O 2.65, La 3.35", "next_site_eV": 2.55, "neighbours_there_Å": "O 2.42, O 2.47, O 2.49, O 2.49, O 2.51, O 2.53, O 2.94", "guest_moves_Å": 7.5, "film's_largest_move_Å": 1.5, "lesser_sites_passed": 5}, {"top_eV": 3.84, "neighbours_at_the_top_Å": "O 2.33, O 2.35, O 2.36, O 2.49, O 2.51, O 3.00, La 3.02", "next_site_eV": 2.51, "neighbours_there_Å": "O 2.27, O 2.39, O 2.43, O 2.47, O 2.56, O 2.75, O 2.97, O 2.97, La 3.07, La 3.16", "guest_moves_Å": 3.2, "film's_largest_move_Å": 1.2, "lesser_sites_passed": 1}, {"top_eV": 3.91, "neighbours_at_the_top_Å": "O 2.17, O 2.26, O 2.35, O 2.47, O 2.60, O 2.74, O 3.11", "next_site_eV": 1.51, "neighbours_there_Å": "O 2.37, O 2.41, O 2.50, O 2.51, O 2.58, O 2.62, O 3.20, La 3.30", "guest_moves_Å": 4.4, "film's_largest_move_Å": 2.1}, {"top_eV": 3.56, "neighbours_at_the_top_Å": "O 2.33, O 2.38, O 2.63, O 2.65, O 2.67, O 2.83, O 2.99, La 3.15, O 3.16, La 3.33", "next_site_eV": 1.55, "neighbours_there_Å": "O 2.37, O 2.41, O 2.50, O 2.54, O 2.81, O 3.07, O 3.18", "guest_moves_Å": 3.0, "film's_largest_move_Å": 3.3}, {"top_eV": 4.77, "neighbours_at_the_top_Å": "O 2.27, O 2.33, O 2.38, O 2.49, O 2.61, O 2.69, O 2.91, O 2.96, La 2.99", "next_site_eV": 3.4, "neighbours_there_Å": "O 2.35, O 2.52, O 2.61, O 2.66, O 2.68, O 2.75, O 2.76, O 2.80", "guest_moves_Å": 4.5, "film's_largest_move_Å": 3.4, "lesser_sites_passed": 3}], "film's_bonds_changed_at_the_end": {"broken": {"Hf–O": 2, "La–O": 20}, "made": {"Hf–O": 1, "La–O": 20}}, "lasting_change_in_the_film_eV": -0.6}}}, "doubts": ["Some of these results are doubtful; see the notes after them."], "notes_on_the_results": {"doubts": ["In cell 2 the guest leaves the film damaged, so a lower way probably exists, which may be a collective one.", "In cell 2 a clearly lower chain goes 9.5 Å, so the barrier depends much on the distance that is asked."]}, "run_times": ["further relaxations at one charge, in r²SCAN at the searches' cutoff, in our DFT code, 2 runs (111 atoms): 94 to 103 s each on one H100.", "a stretch of the search for hops, in r²SCAN at the searches' cutoff, in our DFT code, 8 runs (111 atoms): 386 to 1,562 s each on one H100.", "searches for saddles and their ends with a learned potential, and not DFT, 6 runs (111 atoms): 308 to 668 s each on one shared H100.", "saddles from proposed paths, in r²SCAN at the searches' cutoff, in our DFT code, 3 runs (111 atoms): 128 to 285 s each on one H100.", "bands that could complete a lower chain, in r²SCAN at the searches' cutoff, in our DFT code, 2 runs (111 atoms): 42 to 45 s each on one H100.", "single points in r²SCAN, with the search for lower states, in our DFT code, 9 runs (110 to 111 atoms): 284 to 1,383 s each on 8 vCPUs (AMD EPYC 9755).", "single points in r²SCAN, then r²SCAN+rVV10, then PBEsol, with the search for lower states, in our DFT code, 4 runs (111 atoms): 286 to 502 s each on 8 vCPUs (AMD EPYC 9755).", "single points in HSE06, then DD-PBE0, with the search for lower states, in our DFT code, 4 runs (111 atoms): 19 to 21 s each on one H100.", "relaxations of the film with the guest taken out, in r²SCAN at the searches' cutoff, in our DFT code, 3 runs (110 atoms): 517 to 1,587 s each on 4 vCPUs (AMD EPYC 9755)."]}